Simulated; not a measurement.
{"fragment": "H", "formula": "H", "covered_by": "CO*, 14 in the cell, or 12.5 a nm²", "face": "Mo(110)", "about": "Part of a network of reactions for the thermal atomic layer deposition of Mo on itself. The slab was cut from the crystal at rev-vdW-DF2's lattice (a = 3.149 Å), and is 6.7 Å thick, with its lowest 50% of atoms held. In rev-vdW-DF2's tests of this slab with Cl, CO and an adatom, a finer k-mesh than the energies' moved an energy of adsorption by up to 0.03 eV (1.5%), a wider cell (where the site was the same) by 0.02 eV (0.8%), and more held layers by 0.02 eV (0.9%), where the percentages are of those energies' mean size. ", "method": "Plane-wave PAW DFT in our DFT code. rev-vdW-DF2 made the structures and vibrations, from starts that learned potentials proposed, and r²SCAN+rVV10, optB88-vdW and RPBE are single points on those structures. optB88-vdW is close kin to rev-vdW-DF2, so their agreement shows little. RPBE has no dispersion, so it binds large fragments too weakly, to the slab and to each other. A star marks what is adsorbed. Energies are electronic, with no zero-point energy unless they say so. PET-MAD ran with D3 dispersion. The slab is Mo64, with its lowest 32 atoms held, in a cell of 1.12 nm² by 22.5 Å, with a dipole correction. Its k-mesh is 2×2 shifted for structures and 3×3 for energies, which are extrapolated from a Gaussian smearing of 0.2 eV. Each energy had a search for lower electronic states. rev-vdW-DF2's also tested for a magnet, and the other methods have spin only where it found one. In a bond or a structure the slab's atoms are marked (s) and the layer's (l), and z is from the slab's highest atom under the layer alone. Atoms count as bonded within 1.22 times the sum of their covalent radii plus 0.1 Å, and hollows of different stacking aren't told apart. Wavenumbers are with the slab held still, so by the reduced mass the stretch of a bond to one of its atoms is too low, by up to about half where that atom is much the lighter. The layer is held still too, so the stretch of a heavy atom's bond to one of its light atoms can be several times too low. The layer's copies are spectators, and whatever the equation names is added to them. Every structure has that same count, which stay whole on the slab but are arranged anew, and its energy is taken against the layer alone, as its own search arranged it, which needn't be the lowest way. What is added can squeeze the spectators into the rest of a small cell, which can cost more than on a wide face at this coverage. Only a metal atom that is added, bare or in a complex, may bond to spectators, and not if one of its ligands is their like. Any other bond to one counts as another species, and so as another step. Whether such a layer would form, or last at a process's temperature, isn't tested here.", "the_layer_alone_in_rev-vdW-DF2": {"copies_by_their_bonds": {"C to 1 Mo": 6, "C to 2 Mo": 4, "C to 3 Mo": 4}}, "known_errors": ["Against 9 binding energies of H, O and small molecules on Ru, Rh and Ir, derived from measurements, the mean absolute error was 0.33 eV (29% of the mean size) in rev-vdW-DF2, 0.49 (43%) in r²SCAN+rVV10, 0.33 (29%) in optB88-vdW and 0.29 (25%) in RPBE. In rev-vdW-DF2, all of them were too strong. RPBE's error is mostly that of NH₃ and two alkanes, which it binds too weakly or not at all. In rev-vdW-DF2, 7 differences between them of over 0.2 eV (0.61 on average) were 25% off, and 100% had the right sign. So rev-vdW-DF2 missed our pass mark (0.2 eV and 25%, with differences under 50% off and 85% right in sign). Trends between faces are barely tested. No measured case had a halogen, a precursor or a large ligand, or was on Mo or a compound.", "That check is of clean faces. Among spectators only two values were checked, water's binding among O on Ru and CO's barrier to burning among O on Rh (with 0.44 of a layer, against the measured 0.5), and the mean absolute error was 0.18 eV (20% of the mean size) in rev-vdW-DF2, 0.33 (37%) in r²SCAN+rVV10, 0.18 (21%) in optB88-vdW and 0.27 (30%) in RPBE. These are too few for a pass.", "A lower arrangement may exist. A fragment that is no step's reactant has seldom had such a start.", "Of 161 random states and tops on covered faces, a search twice as long from another seed found one lower by over 0.1 eV for 29 (18%), by 1.12 eV at most, and only a higher one for 25. It found one for 1 of the 2 that had none.", "In 14 random cases with no spin in the narrower cells, VASP's r²SCAN+rVV10 gave the saddles' heights over their two ends within 0.008 eV of this program's on average (1.0% of their mean size), and 0.04 eV at worst."], "search": "The learned potential PET-MAD relaxed 56 starts, and then 32 changes to the lowest. Another learned potential relaxed the lowest again. DFT relaxed 4 of the proposed structures. The given state is from one that was taken from the path of a step.", "reaction": "0.5 H2(g) → H*", "its_energy_eV": {"covered": {"rev-vdW-DF2": -0.5, "r²SCAN+rVV10": -0.81, "optB88-vdW": -0.33, "RPBE": -0.12, "range": "0.69 eV, 157% of their mean size (0.48 eV without RPBE)", "signs": "agree"}, "clean": {"rev-vdW-DF2": -0.7, "r²SCAN+rVV10": -0.81, "optB88-vdW": -0.67, "RPBE": -0.58}}, "rise_from_the_clean_face_eV": {"rev-vdW-DF2": 0.21, "r²SCAN+rVV10": 0.0, "optB88-vdW": 0.35, "RPBE": 0.46, "range": "0.46 eV, 180% of their mean size (0.35 eV without RPBE)", "signs": "too near zero to tell"}, "in_rev-vdW-DF2": {"bonded": "H to 3 Mo", "bonded_on_the_clean_face": "H to 3 Mo", "bonds_to_the_slab_Å": {"H1–Mo(s)": [1.9, 1.96, 2.01]}, "bader_charge_e": -0.37, "work_function_eV": {"the_layer_alone": 6.69, "with_it": 6.96}, "wavenumbers_cm-1": "815 1006 1287", "to_the_nearest_spectators_Å": ["H1–C(l) 2.36", "H1–C(l) 2.38", "H1–C(l) 2.75"], "structure_Å": "H1 0.00 0.00 0.93; Mo(s) -0.35 -1.72 -0.04; Mo(s) -1.28 0.85 -0.18; Mo(s) 1.47 0.84 -0.06; C(l) 2.19 0.29 1.76; C(l) 0.21 -2.18 1.86; C(l) -2.47 -0.91 1.71"}, "run_times": ["a search for a fragment's layers with the learned potential PET-MAD (104 atoms): 2,762 s on 16 vCPUs (AMD EPYC).", "anneals by molecular dynamics, and relaxations with a learned potential, and not DFT (92 atoms): 118 s on one shared H100.", "relaxations with a learned potential, and not DFT, 2 runs (92 to 93 atoms): 1 to 2 s each on one shared H100.", "rev-vdW-DF2 relaxation of a slab in our DFT code, 8 runs (92 to 93 atoms): 68 to 156 s each on 16 vCPUs (AMD EPYC, Intel Xeon).", "rev-vdW-DF2 single point on a slab in our DFT code, with a search for lower electronic states, 3 runs (92 to 93 atoms): 21 to 336 s each on 16 vCPUs (AMD EPYC).", "a search for a fragment's poses with the learned potential PET-MAD (65 atoms): 28 s on 16 vCPUs (AMD EPYC).", "a search for a fragment's poses among spectators with the learned potential PET-MAD (93 atoms): 336 s on 16 vCPUs (AMD EPYC).", "r²SCAN+rVV10 single point on a slab in our DFT code, with a search for lower electronic states, 2 runs (92 to 93 atoms): 139 to 149 s each on 16 vCPUs (AMD EPYC).", "optB88-vdW single point on a slab in our DFT code, with a search for lower electronic states, 2 runs (92 to 93 atoms): 37 to 58 s each on 16 vCPUs (AMD EPYC).", "RPBE single point on a slab in our DFT code, with a search for lower electronic states, 2 runs (92 to 93 atoms): 37 to 43 s each on 16 vCPUs (AMD EPYC).", "rev-vdW-DF2 force constants of an adsorbate by finite differences in our DFT code (93 atoms): 77 s on 16 vCPUs (AMD EPYC)."]}